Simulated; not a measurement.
{"formula": "YAgSnS3", "space_group": "Pnma", "property": "Mössbauer parameters", "of": {"nucleus": "119Sn"}, "method": {"name": "r²SCAN", "program": "dft", "known_error": "In our tests its isomer shifts missed 27 measured ones by 0.12 mm/s on average, and its splittings were typically a quarter off, and too large for tin(II)."}, "notes": ["The parameters are for atoms at rest. Velocities are for the γ ray of 23.87 keV. The splitting has the sign of eQVzz, for the excited level's tabulated quadrupole moment Q of −132 mb (Stone, IAEA, INDC(NDS)-0833, 2021).", "The isomer shift is against CaSnO₃ or SnO₂, from the density at the nucleus by a straight line that is fitted to the measured shifts of 27 sites. How well it ranks similar crystals hasn't been tested.", "Spin–orbit coupling is left out, which can move the gradients at and beside Sn. In our tests it moved some heavy elements' by next to nothing, and Bi's in Bi₂Se₃ by over half.", "The remaining notes are on the crystal's structure and ground state.", "r²SCAN puts Cu's and Ag's filled d levels too high, so such a compound's gap is typically 0.6 to 1.1 eV too narrow, and can close."], "structure": {"cell": {"a": 12.974, "b": 4.033, "c": 11.08}, "sites": [["Ag", "4c", 0.0289, 0.25, 0.0852], ["Y", "4c", 0.4917, 0.25, 0.8426], ["Sn", "4c", 0.2595, 0.25, 0.462], ["S", "4c", 0.1061, 0.25, 0.8686], ["S", "4c", 0.1387, 0.25, 0.2737], ["S", "4c", 0.3883, 0.25, 0.0577]], "relaxed_in": "r²SCAN", "starting_structure": "a calculated one from the Open Quantum Materials Database"}, "values": {"sites": {"Sn": {"isomer_shift_mm_per_s": 3.76, "quadrupole_splitting_mm_per_s": 0.74, "Vzz_1e21_V_per_m2": -8.92, "asymmetry": 0.03, "Vzz_axis": "towards a neighbouring S"}}}, "ground_state": {"method": "r²SCAN", "program": "dft", "energy_above_hull_meV_per_atom": 60, "magnetic_order": "none"}, "notes_on_the_results": {"notes": ["By Löwdin's projections, Sn's valence shell holds 1.88 s and 1.60 p electrons, of which the p orbital along the axis of Vzz holds 0.57 electrons, and the two across it 0.51 each on average. These counts move charge from anions to cations, so they compare only between sites with like neighbours, and to about 0.03 electron. In our tests an imbalance of under 0.2 electron followed the gradient poorly. In a few test crystals an s electron was worth about +3.6 mm/s of shift, and a p electron −0.4."]}, "run_times": {"this_property": ["r²SCAN single point with electric field gradients (24 atoms, 84 k-points): 8 s on 16 vCPUs (AMD EPYC).", "r²SCAN single point (24 atoms, 84 k-points): 26 s on 16 vCPUs (Intel Xeon).", "Together these used 9.1 vCPU-minutes."]}}